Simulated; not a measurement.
{"formula": "MoO3", "space_group": "Pnma", "property": "relaxed structure and ground state", "method": {"name": "BLYP", "program": "dft", "in_general": "The crystal is relaxed with density functional theory in a plane-wave PAW code, using BLYP, a GGA functional, with spin. DFT starts from a learned potential's guess (PET-MAD or PET-OMat) where that lies near the starting structure, and from the starting structure too where the guess goes far. A few collinear magnetic orders are tried wherever a moment survives, and the relaxation keeps the starting symmetry unless such an order lowers it. All this is at 0 K, for perfectly ordered crystals, without zero-point energy, spin–orbit coupling, a Hubbard U or long-range dispersion forces."}, "caution": "Some of these results are doubtful; see the notes after them.", "structure": {"cell": {"a": 22.55, "b": 3.693, "c": 3.972}, "sites": [["Mo", "4c", 0.0698, 0.25, 0.0701], ["O", "4c", 0.0599, 0.25, 0.5118], ["O", "4c", 0.1443, 0.25, 0.0309], ["O", "4c", 0.4556, 0.25, 0.4959]], "relaxed_in": "BLYP", "starting_structure": "a measured one from the Crystallography Open Database", "before_relaxation": {"space_group": "Pnma", "cell": {"a": 13.86, "b": 3.697, "c": 3.962}, "sites": [["Mo", "4c", 0.1013, 0.25, 0.085], ["O", "4c", 0.0881, 0.25, 0.5211], ["O", "4c", 0.2212, 0.25, 0.0348], ["O", "4c", 0.4361, 0.25, 0.5019]]}}, "values": {"volume_Å3_per_atom": 20.67, "density_g_per_cm3": 2.89, "formation_energy_eV_per_atom": -2.07, "band_gap_eV": 1.92, "least_direct_gap_eV": 2.76, "magnetic_order": "none"}, "measured": ["The calculation began from the structure of COD 9014987 (Sitepu, Powder Diffraction, 2009, doi:10.1154/1.3257906)."], "notes_on_the_results": {"notes": ["Relaxed MoO₃: space group Pnma, 16 atoms in the primitive cell, 20.67 Å³ per atom, 2.89 g/cm³", "Neighbours: Mo has 6 O (4 at 1.69 to 1.96, 1 at 2.23 and 1 at 2.59 Å) [MoO₆ octahedron, uneven bonds, angles 72 to 106°]. O1 has 2 Mo at 1.77 and 2.23 Å (167° apart). O2 has 1 Mo at 1.69 Å. O3 has 3 Mo (2 at 1.96 and 1 at 2.59 Å, the nearest two 142° apart). The shortest Mo–Mo distance is 3.69 Å.", "The strongest bonds, judged by their lengths, form layers, and the shortest contact between those is O–O at 5.49 Å.", "DFT ends in this structure from a learned potential's guess, which lay near the starting structure.", "Formation energy: −2.070 eV per atom, from bcc Mo (space group Im-3m) and O₂ molecules.", "Magnetism: no moments survive from a start with parallel spins.", "Band gap (BLYP): 1.92 eV, indirect, from the zone-boundary point k = (0, 0.5, 0.5) to Γ. The least direct gap is 2.76 eV, at Γ. Here k is in the reciprocal axes of the conventional cell."], "on_the_method": {"caveats": ["Its layers, chains or molecules are all but unbound in this functional, so its volume probably depends on where the relaxation stopped."]}}, "run_times": {"this_calculation": ["BLYP single point (16 atoms, 50 k-points, spin-polarised): 10 s on 4 vCPUs (AMD EPYC).", "BLYP relaxation, unconverged (16 atoms, 50 k-points, 30 steps): 86 s on 4 vCPUs (AMD EPYC).", "BLYP relaxation, 2 runs (16 atoms): 14 s (30 k-points, 2 steps) and 3.5 min (40 k-points, 33 steps) on 4 vCPUs (AMD EPYC).", "BLYP relaxation (16 atoms, 128 k-points, 2 steps): 14 s on 16 vCPUs (AMD EPYC).", "BLYP single point with band energies (16 atoms, 30 k-points, bands at 80 k-points): 5 s on 16 vCPUs (AMD EPYC).", "BLYP single point with band energies (16 atoms, 30 k-points, bands at 16 k-points): 7 s on 4 vCPUs (AMD EPYC).", "Together these used 27 vCPU-minutes."]}}